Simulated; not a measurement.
{"formula": "ScMg3Au2", "space_group": "Pmc2_1", "property": "relaxed structure and formation energy", "method": {"name": "r²SCAN", "program": "our DFT code", "known_error": "On alloys and other crystals with few anions or none in our tests, it missed measured formation enthalpies by 0.05 eV per atom and volumes by 1.5% on average. Its competing phases and elements may have used any of our builds. Put on one zero, their energies agreed within 0.13 meV per atom in nine of ten, but about one magnetic run in fifty ended in another state."}, "notes": ["A learned potential took the relaxation's first steps, and DFT finished it. No distortion of lower symmetry was looked for, except any that an order of spins or orbitals brings, so the crystal may be unstable against one.", "The values with spin–orbit coupling rest on a further run, with no atom moved. All the others leave it out. In our tests on six compounds, our DFT code and VASP differed by 0.01 eV per atom on average in the coupling's effect on the formation energy.", "The hull is built from a list of measured and predicted phases of these elements, in the same method. Most of those were relaxed by a learned potential and then loosely by DFT, which in a few left the potential's cell as it was.", "In our tests the cohesive energies of 22 transition metals missed by 0.4 eV per atom on average, and a compound carries its elements' errors in proportion.", "The states at the Fermi level are averaged over about 0.1 eV.", "A label such as Mg1 counts that element's sites, in the structure's order.", "The formation energy is relative to hcp Sc (ferromagnetic in r²SCAN, unlike the real metal; the moments lower that metal by about 40 meV per Sc atom), hcp Mg and fcc Au.", "Our list of phases has no other structure of this formula, so none was compared."], "values": {"formation_energy_eV_per_atom": -0.58, "energy_above_hull_meV_per_atom": 8, "cohesive_energy_eV_per_atom": 3.25, "band_gap_eV": 0.0, "states_at_fermi_level_per_eV_per_atom": 0.51, "unenhanced_sommerfeld_coefficient_mJ_per_K2_per_mol_of_atoms": 1.21, "density_g_per_cm3": 7.16, "volume_Å3_per_atom": 19.78, "magnetic_order": "none", "formation_energy_with_spin_orbit_eV_per_atom": -0.605, "band_gap_with_spin_orbit_eV": 0.0, "states_at_fermi_level_with_spin_orbit_per_eV_per_atom": 0.5, "dimensions_of_bonding": 3, "is_polar": true, "nearest_neighbours_Å": {"Mg–Au": 2.7, "Sc–Au": 2.86}, "neighbours": {"Sc": "5 Au (3 at 2.86 and 2 at 3.05 Å), 6 Mg (3 at 3.21, 1 at 3.27 and 2 at 3.33 Å) and 2 Sc at 3.48 Å", "Mg1": "4 Au (1 at 2.71, 1 at 2.73 and 2 at 2.79 Å), 6 Mg (2 at 3.07, 2 at 3.13 and 2 at 3.33 Å) and 2 Sc at 3.21 and 3.27 Å [distorted cuboctahedron]", "Mg2": "4 Au (3 at 2.70 and 1 at 2.73 Å), 4 Mg (2 at 3.07, 1 at 3.17 and 1 at 3.23 Å) and 4 Sc (2 at 3.21 and 2 at 3.33 Å) [distorted cuboctahedron]", "Mg3": "5 Au (2 at 2.87, 1 at 2.90 and 2 at 3.12 Å) and 8 Mg at 3.13 to 3.52 Å", "Au1": "8 Mg at 2.70 to 3.12 Å and 1 Sc at 2.86 Å", "Au2": "5 Mg at 2.70 to 2.90 Å and 4 Sc (2 at 2.86 and 2 at 3.05 Å)"}, "shortest_distances_of_other_pairs_Å": {"Au–Au": 3.82}, "lowest_mixture_of_other_formulas": [{"formula": "Mg3Au", "space_group": "P6_3cm", "share_of_atoms": 0.444, "formation_energy_eV_per_atom": -0.434, "structure_is_from": "the Materials Project"}, {"formula": "ScMgAu", "space_group": "Pnma", "share_of_atoms": 0.333, "formation_energy_eV_per_atom": -0.667, "structure_is_from": "OQMD"}, {"formula": "ScMgAu2", "space_group": "Fm-3m", "share_of_atoms": 0.222, "formation_energy_eV_per_atom": -0.781, "structure_is_from": "the Materials Project"}], "energy_above_that_mixture_meV_per_atom": 8}, "structure": {"cell": {"a": 4.343, "b": 8.328, "c": 6.561}, "sites": [["Sc", "2a", 0, 0.0701, 0], ["Mg", "2a", 0, 0.3117, 0.3805], ["Mg", "2b", 0.5, 0.1985, 0.6796], ["Mg", "2b", 0.5, 0.4238, 0.0682], ["Au", "2a", 0, 0.3715, 0.7896], ["Au", "2b", 0.5, 0.1171, 0.277]], "relaxed_in": "r²SCAN", "before_relaxation": {"source": "a calculated one from the Alexandria database", "space_group": "Pmc2_1", "cell": {"a": 4.286, "b": 8.414, "c": 6.749}, "sites": [["Sc", "2a", 0, 0.0738, 0], ["Mg", "2a", 0, 0.311, 0.384], ["Mg", "2b", 0.5, 0.1956, 0.6782], ["Mg", "2b", 0.5, 0.4213, 0.0686], ["Au", "2a", 0, 0.3746, 0.787], ["Au", "2b", 0.5, 0.118, 0.2786]]}}, "notes_on_the_results": {"notes": ["The relaxed crystal is itself among the listed phases, one from Alexandria.", "No lower state came from starting with parallel or opposed spins."]}, "run_times": {"relaxation_and_ground_state": ["The learned potential PET-MAD, first guess at the structure, which DFT may not use (12 atoms): 12 s on 4 vCPUs (Intel Xeon).", "Our DFT code, r²SCAN single point, 13 runs: from 12 s (12 atoms, 144 k-points, light settings) to 3.3 min (24 atoms, 72 k-points, spin-polarised, light settings) on 4 vCPUs, summing to 17 min.", "Our DFT code, r²SCAN relaxation (12 atoms, 144 k-points, 5 steps): 27 s on 4 vCPUs (Intel Xeon 6975P-C).", "Our DFT code, r²SCAN single point with band energies (12 atoms, 200 k-points, bands at 198 k-points): 39 s on 4 vCPUs (AMD EPYC 9R45).", "Our DFT code, r²SCAN single point with density of states (12 atoms, 108 k-points, 864-point k-mesh for the density of states): 32 s on 4 vCPUs (AMD EPYC 9R45).", "Our DFT code, r²SCAN+SOC single point with density of states (12 atoms, 108 k-points, 864-point k-mesh for the density of states): 57 s on 16 vCPUs (AMD EPYC).", "Together these used 89 vCPU-minutes."]}}